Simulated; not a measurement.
{"formula": "NaMnF4", "space_group": "P2_1/c", "property": "band gap", "method": {"name": "HSE06, without phonons or spin–orbit coupling", "program": "dft", "known_error": "In our tests on 44 magnetic insulators of 3d metals, HSE06 missed the measured gap, mostly an edge of absorption, by 0.7 eV on average, and was usually too wide."}, "notes": ["The least direct gap is taken within one spin.", "Excitations within a partly filled d shell can absorb light far below this gap.", "Coordinates of k are in the reciprocal axes of the conventional cell.", "The remaining notes are on the crystal's structure and ground state.", "r²SCAN+U can choose the wrong magnetic order, or give one to a crystal that really has none."], "caution": "The crystal's structure or ground state is in some doubt; see the notes after the results.", "structure": {"cell": {"a": 5.739, "b": 4.896, "c": 5.793, "beta": 108.79}, "sites": [["Na", "2a", 0, 0, 0], ["Mn", "2d", 0.5, 0, 0.5], ["F", "4e", 0.1943, 0.1551, 0.3854], ["F", "4e", 0.3762, 0.7331, 0.6629]], "relaxed_in": "r²SCAN+U (U = 1.7 eV on Mn)", "starting_structure": "a measured one from the Crystallography Open Database"}, "values": {"band_gap_eV": 3.9, "gap_type": "indirect", "valence_top_at": "Γ", "conduction_bottom_at": "zone-boundary point k = (0.5, 0, 0)", "least_direct_gap_eV": 3.94, "least_direct_gap_at": "zone-boundary point k = (0.5, 0, 0)", "sizes_of_the_largest_moments_within_atomic_spheres_μB": {"Mn": 3.28}}, "measured": ["Measured: ordered moment 3.5 μB (for Mn, 4 K, neutron powder diffraction).", "Measured: ordered moment 3.52 μB (for Mn, neutron diffraction)."], "ground_state": {"method": "r²SCAN+U", "program": "dft", "energy_above_hull_meV_per_atom": 0, "band_gap_eV": 2.15, "magnetic_order": "ferromagnetic", "kind_of_order_is_decided_in_this_method": false}, "notes_on_the_results": {"notes": ["Both edges belong to the majority spin.", "The remaining notes are on the crystal's structure and ground state.", "The magnetic order is undecided, since the lowest states are too close to rank with confidence.", "The gap depends on the order: in r²SCAN+U and on the same k-points, another state, with opposed spins and no net moment, has a gap that is 0.06 eV wider."]}, "run_times": {"this_property": ["HSE06 single point with band energies (12 atoms, 54 k-points, bands at 9 k-points, spin-polarised): 32 s on 16 vCPUs (AMD EPYC)."]}}